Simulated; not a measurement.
{"formula": "ZrGa3", "space_group": "I4/mmm", "property": "electric field gradients and quadrupole couplings", "method": {"name": "r²SCAN", "program": "dft", "known_error": "In our tests on 74 crystals, 83 quadrupole couplings of various elements lay typically 10% from the measured ones, and within 25% four times in five, though small ones can be far off."}, "notes": ["The gradients are for atoms at rest. Vzz is the tensor's principal value of largest size. A coupling is the size of eQVzz/h, for the isotope's tabulated quadrupole moment Q (Stone, IAEA, INDC(NDS)-0833, 2021). A site's number counts its element's sites in the structure's order."], "caution": "Some of these results are doubtful; see the notes after them.", "structure": {"cell": {"a": 3.883, "c": 9.12}, "sites": [["Zr", "2a", 0, 0, 0], ["Ga", "2b", 0, 0, 0.5], ["Ga", "4d", 0, 0.5, 0.25]], "relaxed_in": "r²SCAN", "starting_structure": "a calculated one from the Materials Project"}, "values": {"sites": {"Zr": {"Vzz_1e21_V_per_m2": -1.27, "asymmetry": 0.0, "isotope": "91Zr", "quadrupole_coupling_size_MHz": 5.41, "highest_NQR_line_MHz": 1.62}, "Ga1": {"Vzz_1e21_V_per_m2": 11.7, "asymmetry": 0.0, "Vzz_axis": "along c", "isotope": "69Ga", "quadrupole_coupling_size_MHz": 48.3, "highest_NQR_line_MHz": 24.2}, "Ga2": {"Vzz_1e21_V_per_m2": -3.84, "asymmetry": 0.0, "Vzz_axis": "along c", "isotope": "69Ga", "quadrupole_coupling_size_MHz": 15.9, "highest_NQR_line_MHz": 7.94}}}, "ground_state": {"method": "r²SCAN", "program": "dft", "energy_above_hull_meV_per_atom": 12, "magnetic_order": "none"}, "notes_on_the_results": {"notes": ["By Löwdin's projections, Ga1's p orbital along the axis of Vzz holds 0.50 electrons, and the two across it 0.74 each on average; Ga2's p orbital along the axis of Vzz holds 0.78 electrons, and the two across it 0.68 each on average. These counts move charge from anions to cations, so they compare only between sites with like neighbours, and to about 0.03 electron. In our tests such counts followed large changes of a gradient, but not always those of about 10%.", "At Zr, a coarser mesh of k-points may change the gradient by up to a quarter, or by 0.04 × 10²¹ V/m² where it is small.", "The remaining notes are on the crystal's structure and ground state.", "The crystal lies 12 meV per atom above another structure of this formula, one from the Materials Project in space group I4/mmm too but with its atoms arranged differently."]}, "run_times": {"this_property": ["r²SCAN single point with electric field gradients (4 atoms, 16,200 k-points): 11 s on 16 vCPUs (AMD EPYC).", "r²SCAN single point with electric field gradients (4 atoms, 6,561 k-points): 15 s on 4 vCPUs (AMD EPYC).", "r²SCAN single point (4 atoms, 3,200 k-points): 10 s on 4 vCPUs (AMD EPYC).", "Together these used 4.6 vCPU-minutes."]}}